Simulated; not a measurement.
{"formula": "Sr2Bi2O2Se3", "space_group": "C2/m", "property": "infrared spectrum", "method": {"name": "r²SCAN, from the harmonic vibrations at Γ and the Born charges", "program": "dft", "known_error": "In our tests of r²SCAN on 200 measured infrared and Raman lines of 41 crystals, half of the frequencies were within 1.6% and nine in ten within 7%, soft ones worst, but no intensity was compared with a measurement."}, "notes": ["By symmetry, the optical modes are 8Ag + 4Bg, seen in Raman spectra alone; and 4Au + 8Bu, seen in infrared spectra alone.", "Only a few kinds of bond are examined in naming a mode's motion, so it may also stretch others.", "The lines are at their harmonic, transverse frequencies. Stability away from Γ wasn't calculated. Intensities are areas, averaged over directions and for a mole of the formula as it's written. A relative one has the largest as 100, and is null where symmetry forbids the line. Brackets give the direction of the field that is absorbed. Only the main shares of the kinetic energy are given.", "The values leave out spin–orbit coupling.", "The remaining notes are on the crystal's structure and ground state.", "Without spin–orbit coupling, the gap in r²SCAN of a compound of Pb, Bi or Po can be far wider than the real one, as it is in PbTe and Bi₂Te₃.", "With spin–orbit coupling a gap in r²SCAN is usually too narrow, so it needn't be nearer the real one than the gap without."], "structure": {"cell": {"a": 13.566, "b": 4.101, "c": 9.581, "beta": 123.17}, "sites": [["Sr", "4i", 0.1069, 0, 0.3977], ["Bi", "4i", 0.3086, 0, 0.8624], ["O", "4i", 0.3126, 0, 0.6479], ["Se", "2a", 0, 0, 0], ["Se", "4i", 0.3714, 0, 0.2858]], "relaxed_in": "r²SCAN", "starting_structure": "a measured one from the Crystallography Open Database"}, "values": {"infrared_active_lines": 12, "strongest_line_cm-1": 507, "its_intensity_km_per_mol": 1466, "total_intensity_km_per_mol": 5207, "highest_polar_longitudinal_frequency_cm-1": 572, "lines": [{"frequency_cm-1": 53, "symmetry": "Bg", "relative_intensity": null, "raman_active": true, "kinetic_energy": "Bi 80%", "motion": "shifts BiO groups"}, {"frequency_cm-1": 56, "symmetry": "Bu (⊥ b)", "relative_intensity": 12, "raman_active": false, "kinetic_energy": "Se 74%, Sr 21%"}, {"frequency_cm-1": 64, "symmetry": "Au (∥ b)", "relative_intensity": 75, "raman_active": false, "kinetic_energy": "Se 49%, Bi 46%", "motion": "stretches Bi–Se"}, {"frequency_cm-1": 68, "symmetry": "Ag", "relative_intensity": null, "raman_active": true, "kinetic_energy": "Bi 42%, Se 40%"}, {"frequency_cm-1": 73, "symmetry": "Ag", "relative_intensity": null, "raman_active": true, "kinetic_energy": "Se 47%, Bi 43%"}, {"frequency_cm-1": 79, "symmetry": "Au (∥ b)", "relative_intensity": 16, "raman_active": false, "kinetic_energy": "Sr 68%, Se 23%"}, {"frequency_cm-1": 89, "symmetry": "Ag", "relative_intensity": null, "raman_active": true, "kinetic_energy": "Bi 63%, Se 26%", "motion": "shifts BiO groups"}, {"frequency_cm-1": 94, "symmetry": "Bu (⊥ b)", "relative_intensity": 13, "raman_active": false, "kinetic_energy": "Se 61%, Sr 28%"}, {"frequency_cm-1": 101, "symmetry": "Bg", "relative_intensity": null, "raman_active": true, "kinetic_energy": "Se 59%, Sr 21%, Bi 20%", "motion": "stretches Bi–Se"}, {"frequency_cm-1": 106, "symmetry": "Bu (⊥ b)", "relative_intensity": 1, "raman_active": false, "kinetic_energy": "Sr 36%, Bi 31%, Se 31%"}, {"frequency_cm-1": 106, "symmetry": "Bg", "relative_intensity": null, "raman_active": true, "kinetic_energy": "Sr 70%, Se 28%"}, {"frequency_cm-1": 121, "symmetry": "Bu (⊥ b)", "relative_intensity": 45, "raman_active": false, "kinetic_energy": "Se 69%, Bi 18%", "motion": "stretches Bi–Se"}, {"frequency_cm-1": 123, "symmetry": "Ag", "relative_intensity": null, "raman_active": true, "kinetic_energy": "Sr 69%, Se 22%"}, {"frequency_cm-1": 139, "symmetry": "Au (∥ b)", "relative_intensity": 0, "raman_active": false, "kinetic_energy": "Se 100%", "motion": "stretches Bi–Se"}, {"frequency_cm-1": 154, "symmetry": "Ag", "relative_intensity": null, "raman_active": true, "kinetic_energy": "Sr 68%, Se 18%"}, {"frequency_cm-1": 155, "symmetry": "Bu (⊥ b)", "relative_intensity": 6, "raman_active": false, "kinetic_energy": "Sr 45%, Se 29%, Bi 25%"}, {"frequency_cm-1": 159, "symmetry": "Bu (⊥ b)", "relative_intensity": 2, "raman_active": false, "kinetic_energy": "Se 79%", "motion": "stretches Bi–Se"}, {"frequency_cm-1": 170, "symmetry": "Ag", "relative_intensity": null, "raman_active": true, "kinetic_energy": "Se 46%, Sr 31%, Bi 23%", "motion": "stretches Bi–Se"}, {"frequency_cm-1": 304, "symmetry": "Au (∥ b)", "relative_intensity": 46, "raman_active": false, "kinetic_energy": "O 92%", "motion": "turns BiO groups"}, {"frequency_cm-1": 306, "symmetry": "Ag", "relative_intensity": null, "raman_active": true, "kinetic_energy": "O 98%", "motion": "turns BiO groups"}, {"frequency_cm-1": 320, "symmetry": "Bu (⊥ b)", "relative_intensity": 39, "raman_active": false, "kinetic_energy": "O 91%", "motion": "turns BiO groups"}, {"frequency_cm-1": 326, "symmetry": "Bg", "relative_intensity": null, "raman_active": true, "kinetic_energy": "O 97%", "motion": "turns BiO groups"}, {"frequency_cm-1": 507, "symmetry": "Bu (⊥ b)", "relative_intensity": 100, "raman_active": false, "kinetic_energy": "O 95%", "motion": "stretches Bi–O"}, {"frequency_cm-1": 555, "symmetry": "Ag", "relative_intensity": null, "raman_active": true, "kinetic_energy": "O 95%", "motion": "stretches Bi–O"}]}, "ground_state": {"method": "r²SCAN", "program": "dft", "energy_above_hull_meV_per_atom": 0, "magnetic_order": "none"}, "notes_on_the_results": {"notes": ["The Born charges, as means over directions and each element's atoms, are 2.92 for Sr, 4.59 for Bi, −2.55 for O and −3.30 for Se. A line's dipole needn't follow from the mean Born charges, since their principal values run from 2.73 to 6.60 for Bi, from −3.41 to −2.00 for O and from −4.79 to −1.23 for Se.", "The remaining notes are on the crystal's structure and ground state.", "The crystal's relaxation began in space group P2_1/c with 18 atoms in the primitive cell, and ended within 0.03 Å of the higher symmetry of space group C2/m."]}, "run_times": {"this_property": ["r²SCAN DFPT Γ-point phonons, permittivity and Born charges with their ground state (9 atoms, 81 k-points, 375-point k-mesh for the density and further k-points of its own for the field's response): 1.9 min on 16 vCPUs (AMD EPYC)."]}}